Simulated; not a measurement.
{"formula": "SnSiF6", "space_group": "Fm-3m", "property": "spin–orbit splittings at the band edges", "method": {"name": "r²SCAN with spin–orbit coupling", "program": "dft", "known_error": "In our tests on 11 semiconductors with no atom heavier than tellurium, r²SCAN's split-off energies were typically 5% under the measured ones (in Carrier and Wei, arXiv:cond-mat/0403409), while its gaps are usually too narrow, and its spin splittings have had only one test against measurement (Sakano et al., arXiv:1205.3005)."}, "notes": ["The bands, and so the gap, were made self-consistent with spin–orbit coupling, with no atom moved.", "The crystal has an inversion, which with time reversal keeps every level twofold, so no band's spins are split.", "The remaining notes are on the crystal's structure and ground state.", "The gap of a halide in r²SCAN is typically 25 to 35% too narrow, by our tests."], "caution": "The crystal's structure or ground state is in some doubt; see the notes after the results.", "values": {"r²SCAN_gap_without_the_coupling_eV": 5.32, "r²SCAN_gap_with_the_coupling_eV": 5.25, "valence_top_at": "W", "conduction_bottom_at": "L", "valence_spin_splitting_meV": 0, "valence_spin_splitting_coefficient_α_eV_Å": 0, "conduction_spin_splitting_meV": 0, "conduction_spin_splitting_coefficient_α_eV_Å": 0}, "structure": {"cell": {"a": 8.188}, "sites": [["Sn", "4a", 0, 0, 0], ["Si", "4b", 0.5, 0.5, 0.5], ["F", "24e", 0.293, 0, 0]], "relaxed_in": "r²SCAN", "starting_structure": "a calculated one from the Alexandria database"}, "ground_state": {"method": "r²SCAN", "program": "dft", "energy_above_hull_meV_per_atom": 58, "magnetic_order": "none"}, "notes_on_the_results": {"notes": ["Without the coupling, neither edge is a threefold level that lies clear of the other bands, so no split-off energy is given.", "The remaining notes are on the crystal's structure and ground state.", "The crystal lies 58 meV per atom above another structure of this formula, one built by analogy with a form of SnGeF₆, in space group C2/c."]}, "run_times": {"this_property": ["r²SCAN+SOC single point with band energies (8 atoms, 4×4×4 k-mesh, with a search for the band edges over many further k-points): 5 s on 16 vCPUs (AMD EPYC)."]}}